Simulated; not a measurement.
{"formula": "Ba3BeON2", "space_group": "P4/mmm", "property": "spin–orbit splittings at the band edges", "method": {"name": "r²SCAN with spin–orbit coupling", "program": "dft", "known_error": "In our tests on 11 semiconductors with no atom heavier than tellurium, r²SCAN's split-off energies were typically 5% under the measured ones (in Carrier and Wei, arXiv:cond-mat/0403409), while its gaps are usually too narrow, and its spin splittings have had only one test against measurement (Sakano et al., arXiv:1205.3005)."}, "notes": ["The bands, and so the gap, were made self-consistent with spin–orbit coupling, with no atom moved.", "The crystal has an inversion, which with time reversal keeps every level twofold, so no band's spins are split."], "values": {"r²SCAN_gap_without_the_coupling_eV": 0.78, "r²SCAN_gap_with_the_coupling_eV": 0.7, "valence_top_at": "A", "conduction_bottom_at": "Γ", "valence_spin_splitting_meV": 0, "valence_spin_splitting_coefficient_α_eV_Å": 0, "conduction_spin_splitting_meV": 0, "conduction_spin_splitting_coefficient_α_eV_Å": 0}, "structure": {"cell": {"a": 4.054, "c": 8.808}, "sites": [["Ba", "1a", 0, 0, 0], ["Ba", "2h", 0.5, 0.5, 0.2956], ["Be", "1b", 0, 0, 0.5], ["O", "1c", 0.5, 0.5, 0], ["N", "2g", 0, 0, 0.3244]], "relaxed_in": "r²SCAN", "starting_structure": "a calculated one, made by putting other elements into a structure from the Materials Project or the Crystallography Open Database and relaxing it with the learned potential PET-OMat"}, "ground_state": {"method": "r²SCAN", "program": "dft", "energy_above_hull_meV_per_atom": 32, "magnetic_order": "none"}, "notes_on_the_results": {"notes": ["Without the coupling, neither edge is a threefold level that lies clear of the other bands, so no split-off energy is given.", "The remaining notes are on the crystal's structure and ground state.", "At its size, the gap in r²SCAN is typically 20 to 40% too narrow, by our tests, and can be under half the real one."]}, "run_times": {"this_property": ["r²SCAN+SOC single point with band energies (7 atoms, 100 k-points, with a search for the band edges over many further k-points): 7 s on 16 vCPUs (Intel Xeon)."]}}